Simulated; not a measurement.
{"formula": "Nb3VRu2", "space_group": "Cmmm", "property": "Bader charges", "method": {"name": "r²SCAN, with Bader's analysis of the density", "program": "our DFT code", "known_error": "In our tests on over 100 crystals, our DFT code's and VASP's mean charges of an element differed by 0.01 e in the median, and by about 0.3 e at most, in perchlorates, where our DFT code's match a calculation with all the electrons."}, "notes": ["Sites are numbered by element in the order of the structure's list, and are given only where an element's atoms differ by 0.05 e or more.", "A Bader charge is not an oxidation state: in a salt it's usually smaller, and in an alloy it also counts how the atoms share the space.", "Our own script averages the atoms' charges, and gives any maximum of the density on a bond between two like atoms of a non-metal or metalloid to those atoms.", "Electrons between the atoms, as in an electride, count as an atom's unless the density has a maximum there."], "values": {"mean_charges_e": {"Nb": 0.76, "V": 0.31, "Ru": -1.3}, "charges_of_unlike_sites_e": {"Nb1": 0.61, "Nb2": 0.83}, "mean_basin_volumes_Å3": {"Nb": 14.6, "V": 12.2, "Ru": 19.0}}, "structure": {"cell": {"a": 4.463, "b": 13.418, "c": 3.136}, "sites": [["Nb", "2a", 0, 0, 0], ["Nb", "4i", 0, 0.3373, 0], ["V", "2c", 0.5, 0, 0.5], ["Ru", "4j", 0, 0.1684, 0.5]], "relaxed_in": "r²SCAN", "starting_structure": "a calculated one from the Alexandria database"}, "ground_state": {"method": "r²SCAN", "program": "our DFT code", "energy_above_hull_meV_per_atom": 16, "magnetic_order": "none"}, "run_times": {"this_property": ["Our DFT code, r²SCAN single point with Bader charges (6 atoms, 936 k-points): 30 s on 4 vCPUs (AMD EPYC)."]}}